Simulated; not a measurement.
{"formula": "KLiNp2Te4", "space_group": "Cmcm", "property": "magnetic ground state among collinear orders", "method": {"name": "r²SCAN+rVV10", "program": "dft", "known_error": "On compounds of Ce, Yb and the actinides in our tests, it told rightly whether a magnet has a net moment or is an antiferromagnet in 29 of 41, and gave moments to 30 of 43 that have no magnetic order."}, "notes": ["The moments are spins alone, and a site's is that within a sphere whose radius is about 0.4 of its atom's shortest bond.", "A label such as Te1 counts that element's sites, in the structure's order.", "A partly filled 5f shell has several states in r²SCAN, and a calculation can end in one that is up to 0.1 eV per atom above the lowest, with another gap and another ranking of the magnetic orders.", "The moments on neptunium are the spins alone, without the orbital moment, which opposes the spin and is usually as large or larger. The real moments on neptunium, and their order, may be quite different, or they may vanish.", "Spin–orbit coupling, which is left out, splits the 5f bands of neptunium, and may change the band gap markedly."], "caution": "Some of these results are doubtful; see the notes after them.", "structure": {"cell": {"a": 4.548, "b": 14.996, "c": 15.827}, "sites": [["K", "4c", 0, 0.1131, 0.25], ["Li", "4c", 0, 0.84, 0.25], ["Np", "8f", 0, 0.3663, 0.0632], ["Te", "4a", 0, 0, 0], ["Te", "4c", 0, 0.4383, 0.25], ["Te", "8f", 0, 0.2689, 0.613]], "relaxed_in": "r²SCAN+rVV10", "starting_structure": "a calculated one from the Alexandria database"}, "values": {"magnetic_order": "ferromagnetic", "kind_of_order_is_decided_in_this_method": true, "net_moment_μB_per_formula_unit": 8.0, "magnetisation_T": 0.35, "site_moments_μB": {"Np": 3.85, "Te1": -0.06, "Te2": -0.03, "Te3": -0.04}, "list_of_orders": [{"order": "spins opposed in none of the Np–Np pairs at 4.48 Å, all at 4.55 Å, half at 4.63 Å, none at 5.88 Å and all at 6.39 Å", "energy_meV_per_magnetic_atom": -1.5}, {"order": "spins opposed in all of the Np–Np pairs at 4.48 Å, none at 4.55 Å, none at 4.63 Å, none at 5.88 Å and all at 6.39 Å", "energy_meV_per_magnetic_atom": -1.2}, {"order": "parallel spins", "energy_meV_per_magnetic_atom": 0}, {"order": "spins opposed in all of the Np–Np pairs at 4.48 Å, none at 4.55 Å, none at 4.63 Å, all at 5.88 Å and all at 6.39 Å", "energy_meV_per_magnetic_atom": 0.6}]}, "ground_state": {"method": "r²SCAN+rVV10", "program": "dft", "energy_above_hull_meV_per_atom": 0}, "notes_on_the_results": {"notes": ["By their coarse meshes of k-points, the list's energies can be several meV off.", "The pairs that Te bridges at over 140° are Np–Te–Np at 6.38 Å (180°).", "This is the lowest state found from 14 collinear starts. The list's distances and energies, per Np, are from rougher runs with fewer k-points, on the structure relaxed from parallel spins. With the two compared states relaxed and with the full k-points, the best other state lies 4.8 meV per Np higher. The gap depends on the magnetic order: on the k-points of the final runs in r²SCAN+rVV10, an order with opposed spins at +4.8 meV per Np has a gap about 0.6 eV wider than the given order's. The list leaves out further states, from +1.1 up.", "Its bands and formation energy have no values with spin–orbit coupling, since the further runs for that didn't find the crystal's gap again, even without the coupling.", "The sizes of their spin moments in μB with the coupling, and in brackets without it, are: Np 3.71 (3.85), net 7.76 (8.00) per formula unit.", "In r²SCAN+rVV10, a gap as narrow as this crystal's is often half the real one, or less."]}}